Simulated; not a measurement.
{"formula": "FrCuCl2", "space_group": "Cmcm", "property": "effective masses", "method": {"name": "r²SCAN+rVV10 without spin–orbit coupling or phonons, as the bare bands' conductivity masses, averaged over each edge's carriers at 300 K", "program": "The DFT code and BoltzTraP2 26.3.1"}, "notes": ["A carrier's mass is the harmonic mean over directions.", "The distance to the next band is the least at one k-point, among the states within 0.1 eV of the edge.", "Spin–orbit coupling on its heavy atoms can change the masses markedly.", "The remaining notes are on the crystal's structure and ground state.", "Nearly all the compounds of Fr from which the hull is built are copies of like elements' compounds, so a missing competing phase is likelier than usual.", "r²SCAN binds monovalent Cu in halides too weakly against divalent Cu and the metal, by 0.3 to 0.5 eV for each Cu atom in our tests against measurement. So it makes the real CuCl, CuBr and CuI unstable, and halides with less Cu too stable.", "r²SCAN+rVV10 puts Cu's and Ag's filled d levels too high, so such a compound's gap is typically 1 to 2 eV too narrow, and can close."], "caution": "Some of these results are doubtful; see the notes after them.", "values": {"electron_mass_mₑ": 0.32, "electron_masses_by_direction_mₑ": {"along a": 0.26, "along b": 0.33, "along c": 0.43}, "electron_density_of_states_mass_mₑ": 0.33, "effective_density_of_conduction_states_at_300_K_per_cm3": 4.7e+18, "conduction_bottom_at": "Γ", "distance_to_the_next_conduction_band_eV": 0.71, "hole_mass_mₑ": 4.7, "hole_masses_by_direction_mₑ": {"along a": 1.9, "along b": 12, "along c": 38}, "hole_density_of_states_mass_mₑ": 7.8, "effective_density_of_valence_states_at_300_K_per_cm3": 5.5e+20, "valence_top_at": "Γ", "distance_to_the_next_valence_band_eV": 0.0}, "structure": {"cell": {"a": 4.141, "b": 18.122, "c": 5.77}, "sites": [["Fr", "4c", 0, 0.094, 0.25], ["Cu", "4c", 0, 0.3049, 0.25], ["Cl", "4c", 0, 0.429, 0.25], ["Cl", "4c", 0, 0.7522, 0.25]], "relaxed_in": "r²SCAN+rVV10", "starting_structure": "a guess, made by putting other elements into another crystal's structure, with its cell estimated from like compounds, by learned potentials and a fit to DFT's volumes"}, "ground_state": {"method": "r²SCAN+rVV10", "program": "dft", "energy_above_hull_meV_per_atom": 31, "magnetic_order": "none"}, "notes_on_the_results": {"on_the_method": {"known_error": "We have no test on bands as narrow as its holes', whose masses depend strongly on the functional, and whose real carriers often hop as small polarons, while in our tests the electrons' masses of 12 semiconductors were 8% off HSE06's."}}, "run_times": {"this_property": ["r²SCAN+rVV10 single point with band energies, 2 runs (8 atoms, 48 k-points): 41 s (bands at 59 k-points) and 51 s (bands at 51 k-points) on 4 vCPUs (Intel Xeon).", "r²SCAN+rVV10 single point with band energies, 4 runs (8 atoms, 48 k-points): from 17 s (bands at 172 k-points) to 26 s (bands at 320 k-points) on 16 vCPUs (Intel Xeon), summing to 93 s.", "BoltzTraP2, band interpolation and Boltzmann transport (8 atoms, 5 bands, 421 irreducible k-points): 17 s on 4 vCPUs (Intel Xeon).", "Together these used 32 vCPU-minutes."]}}